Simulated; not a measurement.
{"formula": "Te", "space_group": "P3_121", "property": "a dopant's or impurity's charge states, levels and formation energy", "of": {"defect": "Sn on Te's site"}, "series": ["Guests on Te's site in Te (P3_121)", "Sn on Te's site in different crystals"], "results": {"r²SCAN+rVV10": {"method": {"name": "r²SCAN+rVV10 supercell at one k-point, searched from several starting structures in PBEsol, corrected for its size, and set against HSE06's band edges, with the energies of the states that are stable or nearly so from a larger supercell of 117 atoms at four k-points", "program": "VASP 6.6.1 for the supercells and the alignment of the band edges, and our DFT code for the host's permittivities, gap in HSE06 and competing phases, with our own scripts for the search, the relaxations and the size correction", "known_error": "As it's run here, against 16 measured levels of s and p elements on a site (12 in Si or Ge), this method was 0.09 eV off on average, or 7% of the gap (34% at worst), where guessing mid-gap is 31% off. That passed our mark. It gave no value for 2 more. For impurities of all sorts it missed our pass mark in Ge, since it lacked over a fifth of the levels and it often mistook the change from one guest to another: 29 levels were 24% of the gap off on average, and mostly too high. The tests of the method as it's run here weren't blind: the calculation, and our rules for which values count, were refined after results on those cases had been seen, though nothing was fitted to them. Formation energies were checked only for 8 interstitial 3d metals in Si, and were 0.43 eV (16%) from measured ones on average, and mostly too low.", "formation_energies": "They are VASP's, all raised by 0.04 eV, which is our DFT code's difference from it on single points at a charge of −2, each with its own elements. That is because VASP's PAW files here are lighter."}, "values": {"host_band_gap_in_HSE06_eV": 0.61, "stable_charges": [0, -1, -2], "further_charges_may_be_stable": true, "transition_levels": [{"charges": "0/-1", "above_valence_band_eV": null, "below_conduction_band_eV": null}, {"charges": "-1/-2", "above_valence_band_eV": 0.04, "below_conduction_band_eV": 0.57}], "formation_energy_with_fermi_level_at_valence_band_top_eV": {"0": null, "-1": 1.41, "-2": 1.46}, "formation_energy_with_fermi_level_in_mid_gap_eV": 0.85, "growth_for_these_energies": {"favours_the_defect": "most", "chemical_potentials_from_elements_at_0_K_eV": {"Sn": -0.58, "Te": 0.0}, "in_equilibrium_with": ["solid Sn₃Te₄ from Alexandria"]}, "unpaired_electrons": {"-1": 1, "-2": 0}}, "bader_charges": {"method": "Bader's partition of r²SCAN+rVV10's density in our DFT code, on VASP's structures and spins, in units of e. They are usually much smaller than formal charges.", "by_the_cell's_charge": {"−1": {"guest": 0.56, "atom_that_it_replaces": 0.02, "nearest_neighbours": [{"element": "Te", "count": 6, "mean_charge": -0.13, "in_the_perfect_crystal": -0.01}]}, "−2": {"guest": 0.55, "atom_that_it_replaces": 0.02, "nearest_neighbours": [{"element": "Te", "count": 6, "mean_charge": -0.15, "in_the_perfect_crystal": -0.01}]}}}, "second_code": {"method": "Our DFT code repeated the stable states in r²SCAN+rVV10 as single points on VASP's structures and spins, with its own PAW files and its own energies of the elements. It then searched each for a lower electronic state, with the spin free and the atoms held. The structures, the band edges, any change in a larger supercell and any hydrogen-like estimate are taken from the first calculation, so those aren't checked.", "levels_above_valence_band": {"(−1/−2)": {"VASP_eV": 0.04, "dft_eV": 0.05, "difference_as_percent_of_the_gap": 1.6}}, "formation_energy_from_the_elements_in_mid_gap": {"VASP_eV": 0.22, "dft_eV": 0.26, "difference_as_percent": 17.9}, "search_by_charge": {"−1": "It found no state more than 0.05 eV lower.", "−2": "It found no state more than 0.05 eV lower."}}}, "HSE06": {"method": {"name": "HSE06 supercell at one k-point, with the atoms relaxed from where r²SCAN+rVV10 left them after a search in PBEsol, and corrected for its size, with r²SCAN+rVV10's changes of energy in a larger supercell of 117 atoms at four k-points", "program": "Our DFT code, after the semilocal runs in VASP 6.6.1, with our own scripts for the search, the relaxations and the size correction", "known_error": "As it's run here, against 18 measured levels of s and p elements on a site (13 in Si or Ge), this method was 0.08 eV off on average, or 9% of the gap (36% at worst), and mostly too high, where guessing mid-gap is 32% off. That passed our mark. For impurities of all sorts it missed our pass mark in Ge, since it lacked over a fifth of the levels and it often mistook the change from one guest to another: 30 levels were 24% of the gap off on average, and mostly too high. The tests of the method as it's run here weren't blind: the calculation, and our rules for which values count, were refined after results on those cases had been seen, though nothing was fitted to them."}, "values": {"host_band_gap_eV": 0.61, "stable_charges": [0, -1, -2], "further_charges_may_be_stable": true, "transition_levels": [{"charges": "0/-1", "above_valence_band_eV": 0.1, "below_conduction_band_eV": 0.52, "doubt": "Its hole may be widely spread, which in so small a cell makes it too deep"}, {"charges": "-1/-2", "above_valence_band_eV": 0.19, "below_conduction_band_eV": 0.42, "doubt": "Its hole may be widely spread, which in so small a cell makes it too deep"}]}}, "DD-RSH-CAM": {"method": {"name": "DD-RSH-CAM supercell at one k-point, with the atoms relaxed from where r²SCAN+rVV10 left them after a search in PBEsol, and corrected for its size, with r²SCAN+rVV10's changes of energy in a larger supercell of 117 atoms at four k-points", "program": "Our DFT code, after the semilocal runs in VASP 6.6.1, with our own scripts for the search, the relaxations and the size correction", "known_error": "As it's run here, against 16 measured levels of s and p elements on a site (13 in Si or Ge), this method was 0.10 eV off on average, or 10% of the gap (42% at worst), and mostly too high, where guessing mid-gap is 31% off. That passed our mark. It gave no value for 2 more. For impurities of all sorts it missed our pass mark in Ge, since it lacked over a fifth of the levels and it often mistook the change from one guest to another: 30 levels were 23% of the gap off on average, and mostly too high. The tests of the method as it's run here weren't blind: the calculation, and our rules for which values count, were refined after results on those cases had been seen, though nothing was fitted to them."}, "values": {"host_band_gap_eV": 0.41, "stable_charges": [0, -1, -2], "further_charges_may_be_stable": true, "transition_levels": [{"charges": "0/-1", "above_valence_band_eV": null, "below_conduction_band_eV": null}, {"charges": "-1/-2", "above_valence_band_eV": null, "below_conduction_band_eV": null}]}}}, "agreement": "The functionals r²SCAN+rVV10, HSE06 and DD-RSH-CAM agree that this defect can turn negative (an acceptor level), and that it is stable at a charge of 0, −1 and −2. A level counts here however deep it is, and needn't dope the crystal. Further charges may be stable in each. The one level that can be compared is (−1/−2): r²SCAN+rVV10 and HSE06 put it 7% and 31% of the way up their gaps, and differ by 24% of the gap. Levels that aren't settled in r²SCAN+rVV10 and DD-RSH-CAM are left out of this comparison, and may differ more. These results aren't independent: the hybrids start from r²SCAN+rVV10's structures and spins, or from each other's, and try no other charge, and r²SCAN+rVV10 takes HSE06's band edges.", "formation_energy_from_the_elements_in_mid_gap": {"about": "The guest comes from its element at 0 K, and any atom that it replaces returns to its own, so no compound limits their chemical potentials. The Fermi level is in the middle of HSE06's gap, and each method has its own lowest charge there. The elements have r²SCAN's structures and magnetic orders in each method, but for weak moments and moves worth under 0.05 eV, and any change that r²SCAN found in a larger supercell is added in each. Unless it's noted otherwise, the r²SCAN and rev-vdW-DF2 values are VASP's, shifted by our DFT code's difference from it on single points in r²SCAN. The HSE06 value comes from the same code and supercells as its levels, with no dispersion forces. The rev-vdW-DF2 value comes from single points in VASP on r²SCAN's structures and spins, at each charge within 0.5 eV of the lowest in r²SCAN. HSE06's and rev-vdW-DF2's formation energies haven't been checked against measurements.", "r²SCAN+rVV10": {"program": "VASP, shifted towards our DFT code", "charge": -2, "energy_eV": 0.26}, "HSE06": {"program": "our DFT code", "charge": -2, "energy_eV": 0.31, "by_charge_with_fermi_level_at_valence_band_top_eV": {"0": 0.64, "−1": 0.73, "−2": 0.93}}, "rev-vdW-DF2": {"program": "VASP, shifted towards our DFT code", "charge": -2, "energy_eV": 0.21}, "agreement": {"on_the_sign": "they agree", "spread_eV": 0.1, "spread_as_percent_of_the_mean_size": 38}}, "explaining_quantities": {"about": "These are for the first supercell, and the charges that came out stable, except those whose energy is only an estimate. Each functional relaxes from the last one's structure, and stops once it's predicted to gain under 8 meV more (16 in r²SCAN, after its first step), so distances may be a few hundredths of an Å off its own minimum, or still the last one's. One k-point can split bonds that should be equal, by as much as 6% for a soft centre in a narrow gap, and so a splitting of that size doesn't show a real distortion. A guest's move off its site may be false too. Orbitals are Kohn–Sham ones at the supercell's one k-point, which misses the band edges, and count from that functional's own valence-band top with no correction for the cell's charge, so they aren't transition levels. The nearest atoms needn't all be bonded.", "host_band_edges_on_r²SCAN+rVV10's_structure_with_the_mean_potentials_aligned": {"r²SCAN+rVV10": {"valence_band_top_eV": 0.0, "conduction_band_bottom_eV": 0.29}, "HSE06": {"valence_band_top_eV": -0.22, "conduction_band_bottom_eV": 0.39}}, "host_static_permittivity_in_r²SCAN_principal_values": [36.9, 36.9, 52.2], "r²SCAN+rVV10": {"moments_and_shares": "within VASP's atomic spheres", "nearest_atoms_of_the_replaced_atom_Å": {"Te": [2.82, 2.87, 3.46, 3.48, 3.5, 3.5]}, "by_charge": {"-1": {"nearest_atoms_Å": {"Te": [2.91, 2.93, 3.04, 3.09, 3.36, 3.4]}, "guest_off_its_site_Å": 0.18, "largest_move_of_a_host_atom_Å": 0.4, "the_cell's_moment_μB": 1, "moment_on_the_guest_μB": 0.07, "highest_filled_orbital": {"eV": -0.17, "percent_on_the_guest": 10}, "lowest_empty_orbital": {"eV": -0.04, "percent_on_the_guest": 11}}, "-2": {"nearest_atoms_Å": {"Te": [2.93, 2.94, 3.02, 3.03, 3.38, 3.39]}, "guest_off_its_site_Å": 0.19, "largest_move_of_a_host_atom_Å": 0.43, "the_cell's_moment_μB": 0, "highest_filled_orbital": {"eV": -0.1, "percent_on_the_guest": 10}, "lowest_empty_orbital": {"eV": 0.65, "percent_on_the_guest": 3}}}}, "HSE06": {"moments_and_shares": "Hirshfeld's and Voronoi's, in our DFT code", "nearest_atoms_of_the_replaced_atom_Å": {"Te": [2.79, 2.83]}, "by_charge": {"0": {"nearest_atoms_Å": {"Te": [2.88, 2.92, 3.07, 3.12, 3.34, 3.45]}, "guest_off_its_site_Å": 0.17, "largest_move_of_a_host_atom_Å": 0.39, "the_cell's_moment_μB": 0, "highest_filled_orbital": {"eV": -0.28, "percent_on_the_guest": 8}, "lowest_empty_orbital": {"eV": 0.09, "percent_on_the_guest": 10}}, "-1": {"nearest_atoms_Å": {"Te": [2.9, 2.92, 3.04, 3.09, 3.37, 3.42]}, "guest_off_its_site_Å": 0.18, "largest_move_of_a_host_atom_Å": 0.43, "the_cell's_moment_μB": 1, "moment_on_the_guest_μB": 0.11, "highest_filled_orbital": {"eV": -0.15, "percent_on_the_guest": 9}, "lowest_empty_orbital": {"eV": 0.19, "percent_on_the_guest": 10}}, "-2": {"nearest_atoms_Å": {"Te": [2.92, 2.94, 3.01, 3.02, 3.41, 3.42]}, "guest_off_its_site_Å": 0.19, "largest_move_of_a_host_atom_Å": 0.47, "the_cell's_moment_μB": 0, "highest_filled_orbital": {"eV": -0.05, "percent_on_the_guest": 9}, "lowest_empty_orbital": {"eV": 1.12, "percent_on_the_guest": 2}}}}, "DD-RSH-CAM": {"moments_and_shares": "Hirshfeld's and Voronoi's, in our DFT code", "nearest_atoms_of_the_replaced_atom_Å": {"Te": [2.81, 2.86, 3.47, 3.49, 3.51, 3.51]}, "by_charge": {"0": {"is_settled": false, "nearest_atoms_Å": {"Te": [2.9, 2.95, 3.09, 3.13, 3.33, 3.44]}, "guest_off_its_site_Å": 0.17, "largest_move_of_a_host_atom_Å": 0.36, "the_cell's_moment_μB": 0, "highest_filled_orbital": {"eV": -0.3, "percent_on_the_guest": 6}, "lowest_empty_orbital": {"eV": 0.0, "percent_on_the_guest": 9}}, "-1": {"is_settled": false, "nearest_atoms_Å": {"Te": [2.92, 2.95, 3.06, 3.1, 3.36, 3.41]}, "guest_off_its_site_Å": 0.18, "largest_move_of_a_host_atom_Å": 0.4, "the_cell's_moment_μB": 1, "moment_on_the_guest_μB": 0.1, "highest_filled_orbital": {"eV": -0.16, "percent_on_the_guest": 8}, "lowest_empty_orbital": {"eV": 0.07, "percent_on_the_guest": 9}}, "-2": {"is_settled": false, "nearest_atoms_Å": {"Te": [2.94, 2.95, 3.03, 3.04, 3.39, 3.4]}, "guest_off_its_site_Å": 0.19, "largest_move_of_a_host_atom_Å": 0.43, "the_cell's_moment_μB": 0, "highest_filled_orbital": {"eV": -0.09, "percent_on_the_guest": 8}, "lowest_empty_orbital": {"eV": 0.83, "percent_on_the_guest": 2}}}}}, "structure": {"host": {"relaxed_in": "r²SCAN+rVV10", "relaxed_by": "our DFT code", "cell": {"a": 4.472, "c": 5.946}, "sites": [["Te", "3a", 0.2642, 0, "1/3"]], "starting_structure": "a measured one from the Crystallography Open Database"}, "defect_in_r²SCAN+rVV10": {"supercell_vectors_Å": [[-13.417, 0.0, 0.0], [-6.708, -11.619, 0.0], [-6.708, 3.873, 11.891]], "the_16_nearest_atoms_from_the_guest_by_charge_Å": {"-1": [["Te", -1.89, -1.11, -1.91], ["Te", -1.86, 1.09, 1.98], ["Te", 0.22, 2.51, -1.71], ["Te", 0.29, -2.54, 1.73], ["Te", 2.53, -1.05, -1.94], ["Te", 2.58, 1.03, 1.96], ["Te", 2.03, 3.82, 0.07], ["Te", 2.07, -3.81, -0.04], ["Te", 4.35, 0.01, 0.02], ["Te", -1.9, 0.98, -3.92], ["Te", -1.94, -1.0, 3.97], ["Te", -4.58, 0.01, 0.03], ["Te", -2.43, 3.92, 0.07], ["Te", -2.44, -3.92, -0.01], ["Te", 2.48, -1.12, 3.95], ["Te", 2.51, 1.1, -3.94]], "-2": [["Te", -1.92, 1.07, 1.92], ["Te", -1.93, -1.12, -1.91], ["Te", 0.21, 2.47, -1.73], ["Te", 0.27, -2.5, 1.69], ["Te", 2.56, 1.04, 1.95], ["Te", 2.52, -1.07, -1.99], ["Te", 2.01, 3.81, 0.04], ["Te", 2.04, -3.79, -0.06], ["Te", 4.32, 0.01, -0.01], ["Te", -1.95, 0.95, -3.94], ["Te", -1.97, -1.01, 3.94], ["Te", -4.54, 0.01, 0.01], ["Te", -2.45, 3.9, 0.05], ["Te", -2.45, -3.91, -0.03], ["Te", 2.45, -1.11, 3.92], ["Te", 2.47, 1.09, -3.96]]}}}, "notes": {"on all the methods": ["Charges from 0 to −2 were calculated, in a supercell of 54 atoms whose images lie 13.4 Å apart. There, at one mean-value k-point, away from Γ, VASP relaxed 31 defect structures with PBEsol, and then, with r²SCAN+rVV10, the best at each charge that the defect held. A relaxation stops, often at its first step in the second functional, once it is predicted to gain under 4 meV more in the first or 8 meV in the second (16 after its first step), and that gain is counted. One that runs out of steps may have up to 50 meV left. The size correction (after Kumagai and Oba) uses a static permittivity of 37 to 52 by axis. Across a direct gap of only 0.37 eV that permittivity may be too large, and so the correction too small. It may also be unconverged. Of the structures in PBEsol, 20 began from random distortions, at charges of 0, −1 and −2. Where PBEsol left other forms near the best there, the lowest few were relaxed in r²SCAN+rVV10 too. That stage found no clearly lower state that is counted.", "Only the nearest neighbours are listed, so longer bonds may be left out.", "Every value leaves out spin–orbit coupling, which in r²SCAN+rVV10 narrows the host's gap by 0.18 eV (56%).", "The host was relaxed with its symmetry kept. On a coarser k-mesh that both codes took, VASP's gap with the supercell's PAW files differs from our DFT code's in HSE06 by −0.056 eV (−9.1%), and in DD-RSH-CAM by −0.037 eV (−9.0%). The conduction-band bottom is set by our DFT code's gap, so depths below it from VASP's cells would change by as much against VASP's own.", "DD-RSH-CAM's share of exact exchange comes from the electronic permittivity in r²SCAN, and wasn't made self-consistent. Fitted to the screening in the random-phase approximation on r²SCAN's bands, its inverse range is 1.17 Å⁻¹.", "Spin–orbit coupling closes the host's gap in r²SCAN, or nearly does, and may invert its bands, so that gap's change may understate how far the edges move.", "The search can still miss a lower structure. In 91 settled defects of a random sample, twelve further random starting structures at each charge that they held lowered the least energy at some Fermi level by over 0.1 eV in 11, in r²SCAN's first supercell. The median of those falls was 0.4 eV (17% of the gap), and the largest 1.9 eV. Counting unstable charges too, 27 of 424 states fell by over 0.1 eV. This record's values include no such further random structures.", "To scale any error here, 0.1 eV is 16% of this crystal's gap in HSE06. The tests and other runs of ours that the methods' notes cite mostly used earlier builds of the programs."], "on r²SCAN+rVV10": ["Aligned by the mean electrostatic potential, HSE06's valence-band top lies 0.22 eV below r²SCAN+rVV10's, and its conduction-band bottom 0.10 eV above r²SCAN+rVV10's, whose gap is 0.29 eV with the supercell's settings. Unless it is said below, a deep level stays put while those edges move, so its depth changes by that edge's shift.", "With r²SCAN+rVV10, VASP also relaxed the states that are stable or nearly so in a larger supercell, of 117 atoms whose images lie 17.2 Å apart, and corrected them likewise. That changed their energies by −0.07 eV at 0, +0.03 eV at −1 and +0.05 eV at −2. In that cell they and the perfect crystal were last relaxed with four k-points in place of one, which by itself changed their energies by up to 0.04 eV, except that a state with a trapped or a widely spread carrier kept one, and takes that change from a state without it. The results include those changes, while the structures are the first cell's. Any other charge takes the change of the nearest one that was repeated. Counting from the valence-band top, the first cell alone gave (0/−1) not settled; (−1/−2) at 0.02 eV.", "The level (0/−1) isn't given: a further hole may well be held like the one before it, but this method can't show how deeply. It isn't known whether the defect can turn positive. At a charge of −1 the hole has a wide orbital made of the band's own states, so that hole's energy is counted from the valence-band top, and moves with it from r²SCAN to HSE06.", "At a charge of −2, it has 6 Te at 2.93 to 3.39 Å, where Te had 4 Te at 2.85 to 3.50 Å. At a charge of −1, with one unpaired electron and 51% of the atoms' spin on four Te and one Sn, it has 6 Te at 2.91 to 3.40 Å, where Te had 4 Te at 2.85 to 3.50 Å.", "These further numbers aren't settled. By r²SCAN+rVV10's own states, at 0, −1 and −2, (0/−1) lies 0.02 eV inside the valence band. A carrier in a wide orbital is counted from its band edge there, and moves with it from r²SCAN to HSE06. The energy of so spread a hole depends on the cell. At its one k-point, the perfect crystal's highest filled level lies 0.32 eV below the valence-band top.", "These numbers aren't settled, and are only for information. With the Fermi level at the valence-band top, the formation energy came out at 1.41 eV or less at a charge of 0. A bound isn't a run's energy, but that of the next charge with a weakly bound carrier added.", "The chemical potentials rest on energies at 0 K in r²SCAN+rVV10, by our DFT code, of the elements, the host and any competing phases, each relaxed within its symmetry and searched for lower magnetic states in small cells. Those phases were picked from lists of known and predicted crystals by earlier calculations and learned potentials' estimates, so one may have been missed. Unmeasured cells that seem to be only the host with a little of the guest weren't counted.", "The potentials depend on a compound of which our lists have no measured structure. If it isn't really so stable, the defect would usually cost less."], "on HSE06": ["Our DFT code then relaxed the perfect cell and three of the defect's structures in HSE06, on the same lattice but without dispersion forces. The perfect cell's atoms moved by up to 0.03 Å, which gained 0.22 eV, and the defect's structures were given the same moves beforehand. The valence-band top and the gap of 0.61 eV are HSE06's by our DFT code for the crystal's own cell, whose atoms were relaxed likewise, but on a k-mesh and with its symmetry kept. That hardly changed the gap.", "A carrier is widely spread in the hybrid. In so small a cell such a hole's exchange with itself and the size correction tend to make its level too deep, and it may really be shallow.", "At each structure's end our DFT code searched for a lower electronic state, with the net spin free. The atoms were held in that search, so it can miss a state that is lower only once they have moved. For the states that count it found none more than 0.03 eV lower.", "With r²SCAN+rVV10, VASP also relaxed the states that are stable or nearly so in a larger supercell, of 117 atoms whose images lie 17.2 Å apart, and corrected them likewise. That changed their energies by −0.07 eV at 0, +0.03 eV at −1 and +0.05 eV at −2. In that cell they and the perfect crystal were last relaxed with four k-points in place of one, which by itself changed their energies by up to 0.04 eV, except that a state with a trapped or a widely spread carrier kept one, and takes that change from a state without it. HSE06 wasn't run in that cell, and its energies at those charges are given the same changes. Any other charge takes the change of the nearest one that was repeated.", "As the Fermi level rises through the gap, the defect's charge goes from 0 to −1, then −2. (0/−1) lies 0.10 eV above the valence-band top and 0.52 eV below the conduction-band bottom. (−1/−2) lies 0.19 eV above the valence-band top and 0.42 eV below the conduction-band bottom. No positive state was found to be stable in the gap.", "Counting from the valence-band top, the study from r²SCAN+rVV10's energies, in the same gap, has (0/−1) not settled; (−1/−2) at 0.04 eV.", "At a charge of −2, it has 6 Te at 2.92 to 3.42 Å, where Te had 4 Te at 2.81 to 3.53 Å. At a charge of −1, with one unpaired electron and 51% of the atoms' spin on four Te and one Sn, it has 6 Te at 2.90 to 3.42 Å, where Te had 4 Te at 2.81 to 3.53 Å. At a charge of 0, it has 6 Te at 2.88 to 3.45 Å, where Te had 4 Te at 2.81 to 3.53 Å.", "The defect's own relaxation in HSE06 gained 0.03 eV at 0, 0.02 eV at −1 and 0.03 eV at −2. At a charge of 0 and −1 a carrier has a wide orbital, which in so small a cell gains up to 0.07 eV too much by exchange with itself, so it may be bound that much less.", "The following capture's numbers are only for information, and aren't settled, since a carrier has a wide orbital, which so small a cell confines. At a charge of −1 the defect can capture an electron from the conduction-band bottom, which frees 0.42 eV. The atoms then move, by 2.1 amu^½ Å in mass-weighted distance, and give 0.07 eV to phonons, so the emission peaks at 0.35 eV. Of that relaxation, 0.02 eV is the correction for the cell's size. The motion and its forces are only those within the cell. They relax too little within the cell for the phonons' energy to be told from noise, but by a classical estimate the band is 0.14 eV wide at half its height at 300 K. As it came, that energy is 11 meV, for a Huang–Rhys factor of 6.1, which is only for information. The two states' parabolas cross 0.46 eV up, which is the classical barrier to capture without light. Any error in HSE06's gap passes into these energies.", "No run was made at a positive charge, since the search stops where PBEsol shows no level of the defect's own for more holes, so such a state isn't ruled out.", "The charge −1 is stable by only 0.04 eV, which is within this method's error, so it may not be stable at all."], "on DD-RSH-CAM": ["Our DFT code then relaxed the perfect cell and three of the defect's structures in DD-RSH-CAM, on the same lattice but without dispersion forces. The perfect cell's atoms moved by up to 0.01 Å, which gained 0.02 eV, and the defect's structures were given the same moves beforehand. The valence-band top and the gap of 0.41 eV are DD-RSH-CAM's by our DFT code for the crystal's own cell, whose atoms were relaxed likewise, but on a k-mesh and with its symmetry kept. That hardly changed the gap. DD-RSH-CAM's share of exact exchange falls from 100% at short range to 3% at long range, which is the inverse of the crystal's electronic permittivity, and is half way between at 0.4 Å.", "A carrier is widely spread in the hybrid. In so small a cell such a hole's exchange with itself and the size correction tend to make its level too deep, and it may really be shallow. Such an electron's level is less sure. The levels beside a charge of −1 aren't settled.", "At each structure's end our DFT code searched for a lower electronic state, with the net spin free. The atoms were held in that search, so it can miss a state that is lower only once they have moved. For the states that count it found none more than 0.03 eV lower.", "With r²SCAN+rVV10, VASP also relaxed the states that are stable or nearly so in a larger supercell, of 117 atoms whose images lie 17.2 Å apart, and corrected them likewise. That changed their energies by −0.07 eV at 0, +0.03 eV at −1 and +0.05 eV at −2. In that cell they and the perfect crystal were last relaxed with four k-points in place of one, which by itself changed their energies by up to 0.04 eV, except that a state with a trapped or a widely spread carrier kept one, and takes that change from a state without it. DD-RSH-CAM wasn't run in that cell, and its energies at those charges are given the same changes. Any other charge takes the change of the nearest one that was repeated.", "As the Fermi level rises through the gap, the defect's charge goes from 0 to −1, then −2. (0/−1) isn't settled, and came out 0.05 eV above the valence-band top and 0.37 eV below the conduction-band bottom. (−1/−2) isn't settled, and came out 0.11 eV above the valence-band top and 0.30 eV below the conduction-band bottom. No positive state was found to be stable in the gap.", "Counting from the valence-band top, the study from r²SCAN+rVV10's energies, in HSE06's gap of 0.6 eV, has (0/−1) not settled; (−1/−2) at 0.04 eV. That puts (−1/−2) 0.57 eV below HSE06's conduction-band bottom.", "At a charge of −2, it has 6 Te at 2.94 to 3.40 Å, where Te had 4 Te at 2.84 to 3.51 Å. At a charge of −1, with one unpaired electron and 54% of the atoms' spin on five Te and one Sn, it has 6 Te at 2.92 to 3.41 Å, where Te had 4 Te at 2.84 to 3.51 Å. At a charge of 0, it has 6 Te at 2.90 to 3.44 Å, where Te had 4 Te at 2.84 to 3.51 Å.", "The defect's own relaxation in DD-RSH-CAM gained 0.01 eV at 0, 0.01 eV at −1 and 0.01 eV at −2. At a charge of 0 and −1 a carrier has a wide orbital, which in so small a cell gains up to 0.05 eV too much by exchange with itself, so it may be bound that much less.", "No run was made at a positive charge, since the search stops where PBEsol shows no level of the defect's own for more holes, so such a state isn't ruled out."]}, "run_times": ["HSE06 single point, with a search for lower states, in our DFT code, 2 runs (54 atoms): 139 to 252 s each on 8 vCPUs (AMD EPYC, Intel Xeon).", "HSE06 relaxation, with a search for lower states, in our DFT code, 4 runs (54 atoms): 160 to 1,070 s each on 8 vCPUs (AMD EPYC).", "HSE06 band edges of the host in our DFT code (3 atoms): 9 s on 16 vCPUs (AMD EPYC).", "HSE06 relaxation of the host's own cell in our DFT code (3 atoms): 12 s on 8 vCPUs (AMD EPYC).", "HSE06 band edges of the host in our DFT code (3 atoms): 63 s on 8 vCPUs (Intel Xeon).", "DD-RSH-CAM single point, with a search for lower states, in our DFT code (54 atoms): 243 s on 8 vCPUs (AMD EPYC).", "DD-RSH-CAM relaxation, with a search for lower states, in our DFT code, 4 runs (54 atoms): 185 to 3,339 s each on 8 vCPUs (AMD EPYC, Intel Xeon).", "DD-RSH-CAM band edges of the host in our DFT code (3 atoms): 8 s on 16 vCPUs (AMD EPYC).", "DD-RSH-CAM relaxation of the host's own cell in our DFT code (3 atoms): 31 s on 8 vCPUs (Intel Xeon).", "DD-RSH-CAM band edges of the host in our DFT code (3 atoms): 37 s on 8 vCPUs (AMD EPYC).", "HSE06 single point of a reference in our DFT code, 2 runs (2 to 3 atoms): 12 to 22 s each on 8 vCPUs (AMD EPYC).", "r²SCAN+rVV10 single point, with a search for lower states, in our DFT code, 3 runs (54 atoms): 48 to 157 s each on 8 vCPUs (AMD EPYC).", "r²SCAN+rVV10 single point of a reference in our DFT code, 2 runs (2 to 3 atoms): 8 to 11 s each on 8 vCPUs (Intel Xeon)."]}